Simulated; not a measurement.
{"formula": "CeHSe", "space_group": "P6_3/mmc", "property": "a calculation that gave no result", "of": {"calculation": "the dielectric response"}, "method": {"name": "the dielectric response, for the crystal as relaxed in r²SCAN", "program": "dft"}, "notes": ["Perturbation theory here doesn't take r²SCAN with spin. So this calculation moves atoms for the vibrations and the Born charges, and takes the electronic permittivity from HSE06, or failing that from PBEsol. It also repeats the whole in PBEsol, for comparison.", "The remaining notes are on the crystal's structure and ground state.", "r²SCAN leaves the 4f electron of trivalent Ce at the Fermi level, which can make an insulator a metal. A partly filled 4f shell has several states in r²SCAN, and a calculation can end in one that is up to 0.1 eV per atom above the lowest.", "Beside the open 4f shell of trivalent Ce, Eu or Yb, the gap in r²SCAN usually opens at the 4f levels, and was 4 to 8 times too narrow in our tests on five oxides.", "r²SCAN can choose the wrong magnetic order, or give one to a crystal that really has none."], "caution": "The crystal's structure or ground state is in some doubt; see the notes after the results.", "structure": {"cell": {"a": 4.06, "c": 8.002}, "sites": [["Ce", "2c", "1/3", "2/3", 0.25], ["H", "2d", "1/3", "2/3", 0.75], ["Se", "2a", 0, 0, 0]], "relaxed_in": "r²SCAN", "starting_structure": "a calculated one from the Materials Project"}, "ground_state": {"method": "r²SCAN", "program": "dft", "energy_above_hull_meV_per_atom": 0, "magnetic_order": "ferromagnetic", "kind_of_order_is_decided_in_this_method": false}, "notes_on_the_results": {"notes": ["The electrons settled in another state.", "The remaining notes are on the crystal's structure and ground state.", "The magnetic order is undecided, since the lowest states are too close to rank with confidence.", "The gap depends on the order: in r²SCAN and on the same k-points, another state, with opposed spins and no net moment, has a gap that is 0.22 eV wider.", "A distortion to a lower symmetry strains the crystal by up to 0.4% and shifts atoms by up to 0.02 Å, which is averaged out in the structure that is given."]}, "run_times": {"this_calculation": ["r²SCAN single point with Berry-phase polarisation, 4 runs (6 atoms, 405 k-points, spin-polarised): 66 s to 2.3 min each on 4 vCPUs (AMD EPYC), summing to 7.3 min."]}}